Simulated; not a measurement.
{"step": "SiH2OC(CH3)(CHC(CH3)(O))* → acac* + SiH2*", "abbreviations": {"acac": "acetylacetonate, C5H7O2"}, "face": "NiSi₂(111)", "about": "Part of a network of reactions for the thermal atomic layer deposition of NiSi2 on itself. The slab was cut from the crystal at rev-vdW-DF2's lattice (a = 5.437 Å), and is 10.9 Å thick, with its lowest 50% of atoms held and Si outermost. In rev-vdW-DF2 it had the lowest surface energy of 18 endings of 9 low-index faces that aren't polar, each in its smallest cell, at chemical potentials midway between those of the film's equilibria with its two neighbouring solids. In rev-vdW-DF2's tests of this slab with Cl, CO and an adatom, a finer k-mesh than the energies' moved an energy of adsorption by up to 0.02 eV (2.5%), a wider cell (where the site was the same) by 0.009 eV (1.1%), and more held layers by 0.01 eV (1.2%), where the percentages are of those energies' mean size.", "method": "Plane-wave PAW DFT in our DFT code. rev-vdW-DF2 made the structures and vibrations, from starts that learned potentials proposed, and r²SCAN+rVV10, optB88-vdW and RPBE are single points on those structures. optB88-vdW is close kin to rev-vdW-DF2, so their agreement shows little, and RPBE has no dispersion, so it binds large fragments too weakly. A star marks what is adsorbed. Each fragment is alone in its cell on a clean face, where a film that grows is crowded and rough. Energies are electronic, with no zero-point energy unless they say so. The slab is Ni36Si72, with its lowest 54 atoms held, in a cell of 1.15 nm² by 30 Å, with a dipole correction. Its k-mesh is 2×2 shifted for structures and 3×3 shifted for energies, which are extrapolated from a Gaussian smearing of 0.2 eV. Each energy had a search for lower electronic states. rev-vdW-DF2's also tested for a magnet, and the other methods have spin only where it found one. Wavenumbers are with the slab held still, so by the reduced mass the stretch of a bond to one of its atoms is too low, by up to about half where that atom is much the lighter. Reactants and products are each at their lowest found, and apart, from runs that aren't among those timed here. Atoms count as bonded within 1.22 times the sum of their covalent radii plus 0.1 Å, and hollows of different stacking aren't told apart.", "search": "The learned potential PET-MAD began 18 scans and 40 guesses with the bonds half made, and refined the lowest, which it also tried at 24 other places. Another learned potential climbed from 32 copies of the lowest tops. DFT tried 4 of the lowest paths, and a lower one may exist. Moves between sites and conformers are taken to be faster than the step. One calculator jumped between all these structures, which is the likely cause of any warning on its trajectory's energy.", "known_errors": ["Against 15 barriers of small molecules on Ru, Rh, Ir and NiAl, derived from measurements (three are those of functionals that match molecular beams, one of them RPBE), the mean absolute error was 0.41 eV (46% of the mean size) in rev-vdW-DF2, 0.50 (55%) in r²SCAN+rVV10, 0.35 (39%) in optB88-vdW and 0.16 (18%) in RPBE. On average rev-vdW-DF2 put the 7 from the gas 0.56 eV (77%) too low, the 5 splittings on the surface 0.29 eV (31%) too low and the 3 recombinations 0.28 eV (22%) too high. In rev-vdW-DF2, 29 differences between them of over 0.2 eV (0.87 on average) were 58% off, and 86% had the right sign. So rev-vdW-DF2 missed our pass mark (0.2 eV and 25%, with differences under 50% off and 85% right in sign). RPBE met it. Trends between faces are barely tested. No measured case had a halogen, a precursor or a large ligand, or was on Mo or a silicide.", "A random 162 steps were searched again on PET-MAD alone, about three times as hard and from another seed. In rev-vdW-DF2 its top was over 0.1 eV lower (about 14% of a typical barrier) in 24, and that much higher in 11. Only 10 of the lower ones were converged saddles that lead to the products, and those were at most 0.5 eV lower.", "As a test of the program alone, VASP made r²SCAN+rVV10 single points on the same structures for 1099 steps of smaller fragments without spin. Its barriers differed from our DFT code's by a mean 0.004 eV (0.6% of their mean size), and by at most 0.03."], "outcome": "The top is a saddle that was converged on DFT's forces, with a negative curvature along its mode. DFT relaxations from its two sides gave the structures before and after it. Those could stop at 0.05 eV/Å, so either may be a shelf and no true minimum.", "top_above_the_reactants_eV": {"rev-vdW-DF2": 1.12, "r²SCAN+rVV10": 1.28, "optB88-vdW": 1.16, "RPBE": 0.76, "range": "0.52 eV, 48% of their mean size (0.16 eV without RPBE)"}, "reaction_energy_eV": {"rev-vdW-DF2": 0.63, "r²SCAN+rVV10": 0.7, "optB88-vdW": 0.71, "RPBE": 0.31, "range": "0.40 eV, 68% of their mean size (0.08 eV without RPBE)", "signs": "agree"}, "rates": {"about": "By transition-state theory, at kT/h over the highest in free energy of the top and the two sides, with no tunnelling, diffusion or count of equivalent paths. Where two fragments meet, a constant is per site, and is to be multiplied by both coverages. The adsorbate's atoms vibrate harmonically on a rigid slab, with imaginary modes and those under 50 cm⁻¹ raised to that, which understates the entropy of what is loosely bound.", "°C": [200, 300, 400], "forward": {"rev-vdW-DF2_zero_point_change_to_the_top_eV": -0.06, "rev-vdW-DF2_prefactor_over_the_top_at_300_°C_per_s": "2.4e+14", "log10_rate_constant_per_s": {"rev-vdW-DF2": [3.0, 5.1, 6.5], "r²SCAN+rVV10": [1.3, 3.7, 5.4], "optB88-vdW": [2.5, 4.7, 6.2], "RPBE": [6.8, 8.2, 9.2], "range": [5.5, 4.5, 3.8], "range_without_RPBE": [1.7, 1.4, 1.1]}}, "backward": {"rev-vdW-DF2_zero_point_change_to_the_top_eV": 0.02, "rev-vdW-DF2_prefactor_over_the_top_at_300_°C_per_s": "8.2e+12", "log10_rate_constant_per_s": {"rev-vdW-DF2": [7.5, 8.4, 9.1], "r²SCAN+rVV10": [6.6, 7.7, 8.5], "optB88-vdW": [7.8, 8.7, 9.4], "RPBE": [7.9, 8.8, 9.4], "range": [1.3, 1.1, 0.9], "range_without_RPBE": [1.2, 1.0, 0.9]}}}, "in_rev-vdW-DF2": {"apart": {"SiH2OC(CH3)(CHC(CH3)(O))*": "O to 1 Si; C to 1 Si; Si to 1 Si", "acac*": "O to 1 Si (×2)", "SiH2*": "Si to 1 Ni and 2 Si"}, "along_the_path": {"before": {"eV_against_the_top_on_the_structures_mesh": -0.27, "parting_O14–Si15_Å": 1.8, "bonded": "O to 1 Si; Si to 1 Ni and 2 Si"}, "top": {"eV_against_the_top_on_the_structures_mesh": 0.0, "parting_O14–Si15_Å": 2.66, "bonded": "O to 1 Si; Si to 1 Ni and 2 Si"}, "after": {"eV_against_the_top_on_the_structures_mesh": -0.57, "parting_O14–Si15_Å": 3.18, "bonded": "O to 1 Si (×2); Si to 1 Ni and 2 Si"}}, "at_the_top": {"bonds_to_the_slab_Å": {"O6–Si(s)": [1.71], "Si15–Ni(s)": [2.32], "Si15–Si(s)": [2.33, 2.83]}, "own_bonds_Å": {"C1–C5": 1.49, "C5–O6": 1.34, "C5–C7": 1.37, "C7–C9": 1.44, "C9–C10": 1.51, "C9–O14": 1.25, "Si15–H16": 1.49, "Si15–H17": 1.5}, "bader_charge_e": -0.54, "bader_charges_e": {"C1": 0.02, "C5": 0.6, "O6": -1.35, "C7": -0.04, "C9": 0.88, "C10": -0.01, "O14": -1.15, "Si15": 1.57}, "work_function_eV": {"clean": 4.74, "with_it": 3.99}, "d_band_centre_of_the_bonded_atoms_when_clean_eV": -2.67, "largest_move_of_a_slab_atom_Å": 0.14, "wavenumbers_cm-1": "40i 39 56 68 76 101 123 129 134 180 195 207 317 327 351 440 445 493 534 556 580 608 635 788 854 908 923 992 1000 1009 1013 1162 1210 1334 1340 1353 1404 1406 1421 1429 1504 1596 2111 2147 2916 2918 2975 2998 3047 3048 3096", "structure_Å": "C1 0.00 0.00 3.29; H2 0.22 -0.72 2.49; H3 0.63 -0.21 4.16; H4 -1.06 -0.15 3.55; C5 0.19 1.39 2.78; O6 -0.62 1.71 1.76; C7 1.08 2.27 3.34; H8 1.71 1.88 4.14; C9 1.21 3.67 3.03; C10 2.38 4.42 3.62; H11 2.05 5.40 4.00; H12 3.09 4.63 2.80; H13 2.90 3.86 4.41; O14 0.41 4.28 2.28; Si15 -0.08 6.79 1.57; H16 -1.15 6.55 2.58; H17 1.26 7.02 2.19; Si(s) -0.39 1.81 0.07; Ni(s) -0.35 6.21 -0.66; Si(s) 1.57 5.10 0.00; Si(s) -0.38 8.57 0.09"}}, "run_times": ["a search for a fragment's poses with the learned potential PET-MAD (125 atoms): 1,132 s on 16 vCPUs (AMD EPYC).", "a search for a step's saddles with the learned potential PET-MAD (125 atoms): 2,311 s on 16 vCPUs (AMD EPYC).", "rev-vdW-DF2 search for a saddle and its ends in our DFT code, with the learned potential PET-MAD choosing the steps, 2 runs (125 atoms): 707 to 2,445 s each on 16 vCPUs (AMD EPYC, Intel Xeon).", "rev-vdW-DF2 relaxation of a slab in our DFT code (108 atoms): 33 s on 16 vCPUs (AMD EPYC).", "rev-vdW-DF2 single point on a slab in our DFT code, with a search for lower electronic states, 3 runs (108 to 125 atoms): 26 to 335 s each on 16 vCPUs (AMD EPYC).", "r²SCAN+rVV10 single point on a slab in our DFT code, with a search for lower electronic states, 2 runs (108 to 125 atoms): 154 to 308 s each on 16 vCPUs (AMD EPYC).", "optB88-vdW single point on a slab in our DFT code, with a search for lower electronic states, 2 runs (108 to 125 atoms): 47 to 114 s each on 16 vCPUs (AMD EPYC, Intel Xeon).", "RPBE single point on a slab in our DFT code, with a search for lower electronic states, 2 runs (108 to 125 atoms): 34 to 70 s each on 16 vCPUs (AMD EPYC).", "searches for saddles and their ends with a learned potential, and not DFT (125 atoms): 9 s on one shared H100.", "rev-vdW-DF2 force constants of an adsorbate by finite differences in our DFT code, 3 runs (125 atoms): 424 to 1,440 s each on 16 vCPUs (AMD EPYC, Intel Xeon)."]}